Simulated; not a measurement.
{"formula": "Cu2WTe4", "space_group": "P-42m", "property": "one free layer's structure and bands, and the energy to peel it off the crystal", "method": {"name": "r²SCAN+rVV10, with HSE06 for the gap that is marked so", "program": "dft", "known_error": "In our tests its exfoliation energies lay within the wide scatter of measurements for three crystals and 35% under the one measurement for a fourth, the gaps of 11 monolayers were on average a fifth narrower than tunnelling spectra give on a substrate (which itself narrows them), and the ionisation energies of three dichalcogenides were within 0.15 eV of the usual values on a substrate, so that with the narrow gaps their affinities came out 0.4 to 0.6 eV too large, while wide-gap BN's ionisation energy was 1.5 eV too small. Those tests were all without HSE06."}, "notes": ["The layer's other figures leave out spin–orbit coupling.", "The shortest contact between the crystal's layers is Te–Te.", "The layer was relaxed with about 14 Å of vacuum between its images, keeping its symmetry, and wasn't tested for distortions or unstable vibrations. Its cell is converged to about 0.3% by its stress, with any steps made between relaxations in fixed cells.", "The space group and the ground state are the bulk crystal's, as are the sizes of the errors in the later notes, though their warnings about the method hold for the layer too.", "The remaining notes are on the crystal's structure and ground state.", "r²SCAN+rVV10 puts Cu's and Ag's filled d levels too high, so such a compound's gap is typically 0.6 to 1.1 eV too narrow, and can close."], "caution": "Some of these results are doubtful; see the notes after them.", "structure": {"free_layer": {"layer_group_in_its_standard_setting": "p-42m", "cell": {"a": 5.747, "b": 5.747, "gamma": 90.0}, "columns": ["element", "x", "y", "height_Å"], "atoms": [["Cu", 0.0, 0.5, 0.0], ["Cu", 0.5, 0.0, 0.0], ["W", 0.0, 0.0, 0.0], ["Te", 0.2508, 0.7492, -1.561], ["Te", 0.7492, 0.2508, -1.561], ["Te", 0.2508, 0.2508, 1.561], ["Te", 0.7492, 0.7492, 1.561]], "relaxed_in": "r²SCAN+rVV10"}, "bulk_crystal": {"cell": {"a": 5.734, "c": 6.03}, "sites": [["Cu", "2e", 0.5, 0, 0], ["W", "1a", 0, 0, 0], ["Te", "4n", 0.2499, 0.2499, 0.2611]], "relaxed_in": "r²SCAN+rVV10", "starting_structure": "a guess, made by putting other elements into another crystal's structure, and relaxing or resizing it with learned potentials"}}, "values": {"exfoliation_energy_meV_per_Å2": 21.0, "exfoliation_energy_meV_per_atom": 99, "exfoliation_energy_from_a_better_stacking_meV_per_Å2": 23.2, "layer_band_gap_eV": 0.8, "layer_gap_is_direct": false, "layer_least_direct_gap_eV": 1.21, "layer_valence_top_at": "M", "layer_conduction_bottom_at": "Γ", "layer_band_gap_hse06_eV": 1.19, "layer_band_gap_with_spin_orbit_eV": 0.8, "layer_ionisation_energy_eV": 4.76, "layer_electron_affinity_eV": 3.97, "layer_magnetic_order": "none", "layer_thickness_between_outermost_nuclei_Å": 3.12, "layer_strain_when_freed_percent": 0.2, "layer_spacing_in_the_crystal_Å": 6.03, "shortest_contact_between_layers_Å": 4.06}, "ground_state": {"method": "r²SCAN+rVV10", "program": "dft", "energy_above_hull_meV_per_atom": 45, "magnetic_order": "none"}, "notes_on_the_results": {"notes": ["By an estimate from runs of rigid layers, the crystal would gain 2.2 meV/Å² by sliding its layers to another stacking.", "Where the edges lie is less sure than the gap, since other valleys may come close.", "In HSE06, by the DFT code, at the same positions and without spin–orbit coupling, the layer's gap is 1.19 eV, indirect by 0.47 eV. The crystal's gap in HSE06 is 0.83 eV.", "In the DFT code's r²SCAN+rVV10, the layer's gap is 0.80 eV with spin–orbit coupling and 0.80 eV without.", "The remaining notes are on the crystal's structure and ground state.", "Another structure of this formula, one built by analogy with a form of Cu₂WSe₄, in space group I-42m, lies 10 meV per atom below the crystal."]}, "run_times": {"this_property": ["r²SCAN+rVV10 single point, 8 runs (7 atoms): from 13 s (36 k-points, cell with vacuum) to 24 s (6×6×6 k-mesh) on 4 vCPUs (AMD EPYC), summing to 2.0 min.", "r²SCAN+rVV10 relaxation in a fixed cell, 3 runs (7 atoms, 36 k-points, cell with vacuum, 4 steps): 19 to 21 s each on 4 vCPUs (AMD EPYC), summing to 60 s.", "r²SCAN+rVV10 single point with band energies, 2 runs (7 atoms, 36 k-points, bands at 42 k-points, cell with vacuum): 11 to 15 s each on 16 vCPUs (AMD EPYC).", "r²SCAN+rVV10 single point with band energies, 2 runs (7 atoms, 36 k-points, bands at 15 k-points, cell with vacuum): 22 to 24 s each on 4 vCPUs (AMD EPYC).", "HSE06 single point with band energies (7 atoms, 36 k-points, bands at 3 k-points): 25 s on 32 vCPUs (AMD EPYC).", "HSE06 single point with band energies (7 atoms, 5×5×5 k-mesh, bands at 5 k-points): 26 s on 16 vCPUs (AMD EPYC).", "HSE06 single point (7 atoms, 36 k-points): 19 s on 32 vCPUs (AMD EPYC).", "HSE06 single point (7 atoms, 5×5×5 k-mesh): 21 s on 16 vCPUs (AMD EPYC).", "r²SCAN+rVV10+SOC single point with band energies (7 atoms, 18 k-points, bands at 10 k-points): 15 s on 16 vCPUs (AMD EPYC).", "Together these used 62 vCPU-minutes."]}}